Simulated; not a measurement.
{"formula": "K3PmDy2O6", "space_group": "C2/m", "property": "refractive index and optical absorption", "method": {"name": "r²SCAN by independent particles, moved to HSE06's gap, without excitons, local fields, phonons or spin–orbit coupling", "program": "our DFT code", "known_error": "We have no test with 4f electrons held in the core, and in our tests on 54 other crystals with direct gaps over 1.2 eV, it missed the refractive index measured below the gap by 3% on average."}, "notes": ["The 4f electrons of Pm and Dy are held in the core, so every transition from or to them is missing, and the real crystal can absorb light below these onsets.", "Coordinates of k are in the reciprocal axes of the conventional cell.", "The remaining notes are on the crystal's structure and ground state.", "Pm and Dy are calculated as trivalent, with their 4f electrons held in the core, so those moments and levels are left out. Their PAW files are pslibrary's, regenerated with an added f projector that was set by agreement with VASP.", "The gap in r²SCAN is usually too narrow, but the 4f levels that are left out, above all Pr's and Tb's, can really lie inside a wide gap, and make the real one narrower still."], "structure": {"cell": {"a": 6.06, "b": 10.496, "c": 6.529, "beta": 108.02}, "sites": [["K", "2a", 0, 0, 0], ["K", "4g", 0, 0.3322, 0], ["Pm", "2d", 0, 0.5, 0.5], ["Dy", "4h", 0, 0.1666, 0.5], ["O", "4i", 0.2203, 0, 0.6882], ["O", "8j", 0.2338, 0.3288, 0.6879]], "relaxed_in": "r²SCAN", "starting_structure": "a calculated one from the Alexandria database"}, "values": {"refractive_index_at_long_wavelengths": 1.82, "electronic_permittivity": 3.3, "refractive_index_at_589_nm": 1.84, "refractive_index_at_589_nm_by_polarisation": {"perpendicular to the ab plane": 1.79, "along a": 1.87, "along b": 1.87}, "birefringence_at_long_wavelengths": 0.079, "birefringence_at_589_nm": 0.085, "abbe_number": 40, "onset_of_direct_absorption_at_1_per_μm_eV": 5.55, "onset_above_band_gap_eV": 0.16, "onset_of_direct_absorption_at_10_per_μm_eV": 5.71, "direct_absorption_at_589_nm_per_μm": 0, "efficiency_of_an_ideal_solar_cell_0.5_μm_thick_by_direct_absorption_percent": 0.0}, "ground_state": {"method": "r²SCAN", "program": "our DFT code", "energy_above_hull_meV_per_atom": 4, "magnetic_order_without_4f_moments": "none"}, "notes_on_the_results": {"notes": ["Every transition is moved up by 1.05 eV, which makes the least direct gap 5.50 eV, as in HSE06. The band gap in HSE06 is 5.39 eV, and without phonons nothing is absorbed between the two.", "The transition across r²SCAN's least direct gap, at the zone-boundary point k = (0.5, 0.5, −0.5), is weak: its Kane energy 2|p|²/m is 0.05 eV, as a mean over polarisations. The first transition at that point whose mean Kane energy is 1 eV or more lies 0.09 eV higher.", "The polarisations' onsets lie close together: their spread, from where one reaches 1 per μm to where all do, is 0.02 eV.", "Up to 13 eV, the mean ε₂, smoothed by 0.1 eV, has peaks of 3.0 at 6.9 eV, 3.2 at 8.2 eV and 4.3 at 10.8 eV.", "The onsets share the error of HSE06's gap. In our tests on crystals other than halides to which it gave 4 to 6 eV, HSE06 missed 14 measured band gaps by 0.4 eV on average, nearly always too narrow, and 28 edges of absorption by as much, either way."]}, "run_times": {"this_property": ["Our DFT code, HSE06 single point with band energies (12 atoms, 3×3×3 k-mesh, bands at 7 k-points): 1.7 min on 16 vCPUs (Intel Xeon).", "Our DFT code, r²SCAN single point with independent-particle optics (12 atoms, 100 k-points, 104 bands, k·p interpolation between the k-points): 83 s on 4 vCPUs (Intel Xeon).", "Our DFT code, r²SCAN single point with independent-particle optics (12 atoms, 100 k-points, 1 k-point for the optics, 38 empty bands): 24 s on 4 vCPUs (Intel Xeon).", "Together these used 35 vCPU-minutes."]}}